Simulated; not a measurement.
{"formula": "MgZn3Se4", "space_group": "P-43m", "property": "core-level shift in X-ray photoemission", "of": {"line": "Zn 2p", "reference": "zinc, in space group 194"}, "method": {"name": "r²SCAN without spin–orbit coupling, with a core electron taken out of one atom in a supercell of 32 atoms, and the valence electrons relaxed (ΔSCF). Our own script subtracts the reference crystal's result", "program": "VASP 6.6.1, with our DFT code and pydefect 0.10.1 for a charged supercell's images", "known_error": "In our tests on 31 lines of mostly covalent crystals with a gap and no oxygen or halogen, it missed the measured shifts by 0.3 eV on average, usually too high, and by about 0.9 in diamond, AlN and ZnS, while in ionic oxides most shifts were about 1 eV too high."}, "notes": ["The hole leaves the supercell charged. The screening part includes a correction of +0.40 eV for its periodic images, with the electrons' permittivity of 5.8 that our DFT code gives in r²SCAN.", "Counted from the valence band's top, as the known error's measurements of such crystals are too, a shift tells as much of that top as of the atom's charge. Counted from the Fermi level, as most spectra are, the line would lie higher by up to that top's real distance from the conduction band. The top is r²SCAN's, whose error differs between kinds of state, so a small shift between two crystals with unlike tops may be the functional's.", "A positive shift is a higher binding energy than the reference's. The initial-state part is from the level's depth in the ground state, and the screening part is positive where the hole is screened less well than in the reference. Satellites, vibrations and surfaces are left out.", "The level's depth is from the crystal's own cell, and the screening part from two runs of the supercell with the same settings, with the hole and without. There the hole's atom is a species of its own, and the others may have softer PAW files.", "The reference was calculated at its measured structure.", "The remaining notes are on the crystal's structure and ground state.", "The gap in r²SCAN is typically 20 to 30% too narrow, by our tests."], "structure": {"cell": {"a": 5.738}, "sites": [["Mg", "1a", 0, 0, 0], ["Zn", "3c", 0, 0.5, 0.5], ["Se", "4e", 0.2562, 0.2562, 0.2562]], "relaxed_in": "r²SCAN", "starting_structure": "an ordered model of a disordered alloy, made by putting other elements into a structure from the Materials Project or the Crystallography Open Database and relaxing it with the learned potential PET-OMat"}, "values": {"binding_energy_from_the_valence_band_top_eV": 1021.04, "binding_energy_shift_eV": -0.76, "initial_state_part_eV": -1.96, "screening_part_eV": 1.2, "counted_from": "the valence band's top", "reference_counted_from": "the Fermi level"}, "ground_state": {"method": "r²SCAN", "program": "our DFT code", "energy_above_hull_meV_per_atom": 14, "magnetic_order": "none"}, "run_times": {"this_property": ["Our DFT code, r²SCAN DFPT permittivity and Born charges with their ground state (8 atoms, 5×5×5 k-mesh, 5×5×5 k-mesh for the density and further k-points of its own for the field's response): 28 s on 4 vCPUs (AMD EPYC).", "pydefect, image-charge correction: 2 s on 4 vCPUs (AMD EPYC).", "Its runs, timed or not, include those on its reference."]}}